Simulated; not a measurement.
{"formula": "K2Th2PuTe6", "space_group": "C2/m", "property": "Bader charges", "method": {"name": "r²SCAN+rVV10, with Bader's analysis of the density", "program": "our DFT code", "known_error": "In our tests on over 100 crystals, our DFT code's and VASP's mean charges of an element differed by 0.01 e in the median, and by about 0.3 e at most, in perchlorates, where our DFT code's match a calculation with all the electrons."}, "notes": ["A Bader charge is not an oxidation state: in a salt it's usually smaller, and in an alloy it also counts how the atoms share the space.", "Our own script averages the atoms' charges, and gives any maximum of the density on a bond between two like atoms of a non-metal or metalloid to those atoms.", "Electrons between the atoms, as in an electride, count as an atom's unless the density has a maximum there.", "The values leave out spin–orbit coupling.", "The remaining notes are on the crystal's structure and ground state.", "A partly filled 5f shell has several states in r²SCAN, and a calculation can end in one that is up to 0.1 eV per atom above the lowest, with another gap and another ranking of the magnetic orders. In our tests, r²SCAN's volumes for metals with moments on plutonium ran from 6% too small to 10% too large.", "The ground state's moments on plutonium are the spins alone, without the orbital moments that spin–orbit coupling brings. The real moments on plutonium, and their order, may be quite different, and in many such metals they vanish.", "DFT can miss strong correlation in the 5f bands of plutonium, so the real states at the Fermi level may be quite different.", "r²SCAN+rVV10 can give a metal moments that are too large, or that the real one lacks, and can choose the wrong order."], "caution": "The crystal's structure or ground state is in some doubt; see the notes after the results.", "structure": {"cell": {"a": 7.85, "b": 13.609, "c": 8.572, "beta": 107.51}, "sites": [["K", "4g", 0, 0.1643, 0], ["Th", "4h", 0, 0.3327, 0.5], ["Pu", "2c", 0, 0, 0.5], ["Te", "4i", 0.2705, 0, 0.2824], ["Te", "8j", 0.2424, 0.1684, 0.718]], "relaxed_in": "r²SCAN+rVV10", "starting_structure": "a calculated one from the Alexandria database"}, "values": {"mean_charges_e": {"K": 0.8, "Th": 2.03, "Pu": 1.45, "Te": -1.19}, "mean_basin_volumes_Å3": {"K": 22.7, "Th": 24.3, "Pu": 24.6, "Te": 51.6}}, "ground_state": {"method": "r²SCAN+rVV10", "program": "our DFT code", "energy_above_hull_meV_per_atom": 44, "magnetic_order": "ferromagnetic", "kind_of_order_is_decided_in_this_method": false}, "notes_on_the_results": {"notes": ["The remaining notes are on the crystal's structure and ground state.", "The magnetic order is undecided, since the lowest states are too close to rank with confidence."]}, "run_times": {"this_property": ["Our DFT code, r²SCAN+rVV10 single point with Bader charges (11 atoms, 240 k-points, spin-polarised): 2.7 min on 16 vCPUs (Intel Xeon)."]}}